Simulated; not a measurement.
{"series": "Knocking atoms off bare Ge(100), with buckled dimers (p(2×2)), then modified (added HCl: 2 in the cell, or 1.6 per nm²), along the normal", "what_changes": "the kicked atoms", "about": "These values are gathered from the members' own records, and the series may have further members that aren't given here. A pair of members is compared in the methods that have both. The methods disagree on it if two put it in opposite orders, each by more than any stated margin, and it's otherwise too close to tell if one is within that margin. Signs are counted likewise. A percentage is null where the mean size is within the margin. Agreement between methods doesn't show that they're right.", "quantities": [{"quantity": "the least kick that takes it off, in eV", "methods_and_checks": ["Molecular dynamics in r²SCAN in VASP, on few k-points, with each threshold found to within 3%. Where surfaces are compared, each has one site, chosen for its few bonds to the host, and beside a foreign atom if any is. It needn't be the easiest site. A group's atoms all get the same velocity, and the threshold for a recoil of just one of them could be quite different. A sample was searched again in other functionals. Three thresholds in r²SCAN were checked against electron-beam damage. A threshold's largest part is the energy to free an atom, which was checked by 24 elements' cohesive energies, without zero-point or spin–orbit terms. In r²SCAN those are a mean of 0.36 eV (6%) off, and the differences between elements 0.51 eV (25%), of which 94% have the right sign. The three thresholds meet the marks that were set beforehand, but those differences miss theirs, of 20%, so a comparison between elemental solids is rough."], "members": [{"member": "Cl from atom 74, with 1 bond to Ge", "r²SCAN": 3.95, "PBEsol": 4.16, "RPBE": 3.63}, {"member": "H from atom 72, with 1 bond to Ge", "r²SCAN": 3.21}]}, {"quantity": "the frozen removal energy, in eV", "methods_and_checks": ["In VASP, on few k-points. The energy to take the kicked atoms far away with every atom frozen, theirs and the slab's, as single points on the r²SCAN structure. The slab and the free atoms are each neutral, and each the lowest that a few starting spins led to. The other methods start from r²SCAN's electronic states, and only rVV10 has long-range dispersion. Nothing relaxes, so it's more than a desorption energy. It can't be measured."], "members": [{"member": "Cl from atom 74, with 1 bond to Ge", "r²SCAN": 3.64, "r²SCAN+rVV10": 3.72, "PBEsol": 3.89, "RPBE": 3.42, "HSE06": 3.65}, {"member": "H from atom 72, with 1 bond to Ge", "r²SCAN": 3.15, "r²SCAN+rVV10": 3.16, "PBEsol": 3.12, "RPBE": 2.92, "HSE06": 3.13}], "agreement": {"margin": 0.1, "all methods": {"on_each_member's_sign": {"agree": 2, "disagree": 0}, "on_each_pair's_order": {"agree": 1, "disagree": 0}}, "r²SCAN+rVV10 against r²SCAN": {"on_each_member's_sign": {"agree": 2, "disagree": 0}, "on_each_pair's_order": {"agree": 1, "disagree": 0}, "mean_difference": 0.045, "mean_absolute_difference_as_percent_of_the_mean_size": 1.3, "mean_absolute_difference_in_changes_between_members_as_percent_of_their_mean_size": 14.3}, "PBEsol against r²SCAN": {"on_each_member's_sign": {"agree": 2, "disagree": 0}, "on_each_pair's_order": {"agree": 1, "disagree": 0}, "mean_difference": 0.11, "mean_absolute_difference_as_percent_of_the_mean_size": 4.1, "mean_absolute_difference_in_changes_between_members_as_percent_of_their_mean_size": 57.1}, "RPBE against r²SCAN": {"on_each_member's_sign": {"agree": 2, "disagree": 0}, "on_each_pair's_order": {"agree": 1, "disagree": 0}, "mean_difference": -0.225, "mean_absolute_difference_as_percent_of_the_mean_size": 6.6, "mean_absolute_difference_in_changes_between_members_as_percent_of_their_mean_size": 2.0}, "HSE06 against r²SCAN": {"on_each_member's_sign": {"agree": 2, "disagree": 0}, "on_each_pair's_order": {"agree": 1, "disagree": 0}, "mean_difference": -0.005, "mean_absolute_difference_as_percent_of_the_mean_size": 0.4, "mean_absolute_difference_in_changes_between_members_as_percent_of_their_mean_size": 6.1}}}]}